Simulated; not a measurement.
{"formula": "Fe2Ni8In", "space_group": "C2/m", "property": "orbital make-up of the electronic states", "method": {"name": "r²SCAN, with Löwdin's projections of the states", "program": "our DFT code", "known_error": "In our tests on 61 crystals, our DFT code and VASP agreed within 0.05 eV on a centre and 1 point on a share nine times in ten, but another choice of orbitals often changes a share by 10 to 60% of itself, and typically moves a centre by 0.1 eV, or by 0.3 for an early metal's d and 0.7 for a metal's p."}, "notes": ["Our DFT code projects the states on free atoms' orbitals, made orthogonal by Löwdin's method, and our own script averages over energy, so counts and shares are approximate.", "A shell's centre is the mean energy of the middle 80% of its filled states, over all its element's atoms, and its marks are the means around their 10% and 90% points. Its count includes its share of the bonds, so a formally empty shell has one too.", "Energies are from the Fermi level, and states are counted down to −12 eV, or −17 for In 5s and In 5p. A shell may have gaps between its marks, so its centre is a mean and needn't be a level. Weight in a distant band can pull a mark far out, and the centre too.", "Densities of states are of both spins, and are converged to about 5%, except beside narrow peaks and in dips. Those at the Fermi level are averaged over about 0.1 eV, so beside a steep edge they take in its tail.", "The rest of the states lies in shells that aren't named, such as most elements' outer s, or in no orbital, as between the atoms. Most metals' empty p shells aren't projected on, so their neighbours' counts and shares take in part of that weight.", "These states are calculated without spin–orbit coupling, which would split In 5p.", "The remaining notes are on the crystal's structure and ground state.", "r²SCAN puts the magnetic metals Cr, Fe and Co too low in energy beside many of their compounds, so one that has been made can seem unstable, most of all where that element is among its competing phases.", "r²SCAN can give a metal moments that are too large, or that the real one lacks, and can choose the wrong order."], "values": {"filled_shells": {"Fe 3d": {"electrons_per_atom": 6.6, "centre_eV": -3.5, "lower_mark_eV": -5.2, "upper_mark_eV": -1.2}, "Ni 3d": {"electrons_per_atom": 8.8, "centre_eV": -2.17, "lower_mark_eV": -4.0, "upper_mark_eV": -0.8}, "In 5s": {"electrons_per_atom": 1.3, "centre_eV": -7.01, "lower_mark_eV": -9.4, "upper_mark_eV": -2.9}, "In 5p": {"electrons_per_atom": 2.7, "centre_eV": -4.1, "lower_mark_eV": -7.2, "upper_mark_eV": -1.2}}, "states_at_the_fermi_level_per_eV_per_atom": 0.67, "mean_states_per_eV_per_atom_in_ranges_from_the_fermi_level": {"−1.5 to 0 eV": 1.61, "−0.3 to 0 eV": 0.74, "0 to 0.3 eV": 0.73, "0 to 1.5 eV": 0.73}, "shares_at_the_fermi_level_percent": {"Ni 3d": 72, "Fe 3d": 12, "In 5p": 4, "In 5s": 1, "the rest": 12}, "states_at_the_fermi_level_per_eV_per_atom_of_its_element": {"Fe 3d": 0.45, "Ni 3d": 0.66, "In 5s": 0.063, "In 5p": 0.27}}, "structure": {"cell": {"a": 12.931, "b": 3.583, "c": 5.722, "beta": 106.09}, "sites": [["Fe", "4i", 0.2736, 0, 0.351], ["Ni", "4i", 0.095, 0, 0.469], ["Ni", "4i", 0.1852, 0, 0.9094], ["Ni", "4i", 0.354, 0, 0.7993], ["Ni", "4i", 0.4521, 0, 0.2879], ["In", "2a", 0, 0, 0]], "relaxed_in": "r²SCAN", "starting_structure": "a calculated one from the Alexandria database"}, "ground_state": {"method": "r²SCAN", "program": "our DFT code", "energy_above_hull_meV_per_atom": 85, "magnetic_order": "ferromagnetic"}, "notes_on_the_results": {"notes": ["Within 1.5 eV of the Fermi level the density of states, per eV and atom and averaged over about 0.1 eV, is highest (3.16) at −1.20 eV. Within 1.5 eV of the Fermi level it is lowest (0.59) at +0.95 eV."]}, "run_times": {"this_property": ["Our DFT code, r²SCAN single point with density of states (11 atoms, 700 k-points, 4,332-point k-mesh for the density of states, spin-polarised): 6.2 min on 16 vCPUs (Intel Xeon)."]}}